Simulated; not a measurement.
{"formula": "Fe2IrO6", "space_group": "P4_2/mnm", "property": "Bader charges", "method": {"name": "r²SCAN+U (U = 2.5 eV on Fe), with Bader's analysis of the density", "program": "our DFT code", "known_error": "In our tests on over 100 crystals, our DFT code's and VASP's mean charges of an element differed by 0.01 e in the median, and by about 0.3 e at most, in perchlorates, where our DFT code's match a calculation with all the electrons."}, "notes": ["A Bader charge is not an oxidation state: in a salt it's usually smaller, and in an alloy it also counts how the atoms share the space.", "Our own script averages the atoms' charges, and gives any maximum of the density on a bond between two like atoms of a non-metal or metalloid to those atoms.", "Electrons between the atoms, as in an electride, count as an atom's unless the density has a maximum there.", "The values leave out spin–orbit coupling.", "The remaining notes are on the crystal's structure and ground state.", "The magnetic orders were compared without spin–orbit coupling, which is strong on Ir, and can change which is lowest.", "r²SCAN+U can choose the wrong magnetic order, or give one to a crystal that really has none."], "caution": "The crystal's structure or ground state is in some doubt; see the notes after the results.", "values": {"mean_charges_e": {"Fe": 1.96, "Ir": 2.26, "O": -1.03}, "mean_basin_volumes_Å3": {"Fe": 7.4, "Ir": 10.7, "O": 11.4}}, "structure": {"cell": {"a": 4.54, "c": 9.13}, "sites": [["Fe", "4e", 0, 0, 0.3329], ["Ir", "2a", 0, 0, 0], ["O", "4f", 0.2933, 0.2933, 0], ["O", "8j", 0.3038, 0.3038, 0.3374]], "relaxed_in": "r²SCAN+U (U = 2.5 eV on Fe)", "starting_structure": "a guess, made by putting other elements into another crystal's structure, and relaxing or resizing it with learned potentials"}, "ground_state": {"method": "r²SCAN+U", "program": "our DFT code", "energy_above_hull_meV_per_atom": 25, "magnetic_order": "antiferromagnetic"}, "notes_on_the_results": {"notes": ["The remaining notes are on the crystal's structure and ground state.", "Learned potentials relaxed some other structures of this formula and put them higher, and DFT didn't calculate them, so one may still be lower.", "The crystal comes out as a metal with its U, which suits insulators: a U favours moments, and an order of charges or orbitals that would open a gap can be missed."]}, "run_times": {"this_property": ["Our DFT code, r²SCAN+U single point with Bader charges (18 atoms, 486 k-points, spin-polarised): 56 s on 16 vCPUs (AMD EPYC)."]}}